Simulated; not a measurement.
{"formula": "Ca2ScRh4As3", "space_group": "P-4m2", "property": "surface energy and work function", "of": {"face": "(1 1 2)", "termination": "As, with Rh at 0.10 Å beneath it as cut"}, "method": {"name": "r²SCAN on a slab", "program": "dft", "known_error": "In our r²SCAN tests, work functions were 0.2 eV too low on average and up to 0.7 (37 faces of 16 crystals), and five elements' mean surface energies within 21% of measurement; compounds' are untested."}, "notes": ["The surface stress is rough: in our test on one face of a metal, it went from 0.8 to 1.9 N/m with the mesh and the thickness.", "The cut breaks 8.4 Ca–As (3.09 to 3.54 Å), 8.4 Rh–As (2.49 to 2.61 Å), 2.8 Rh–Rh (2.87 Å), 2.8 Sc–As (2.87 Å) and 2.8 Sc–Rh (2.61 Å) bonds per nm², for the two new faces together.", "The slab is bare and stoichiometric. A learned potential (PET-OMat) chose its cut and starting positions, from which r²SCAN relaxed it, with its middle held. A reconstruction may have been missed, and no other thickness was tried."], "caution": "Some of these results are doubtful; see the notes after them.", "structure": {"cell": {"a": 4.063, "c": 10.961}, "sites": [["Ca", "2g", 0, 0.5, 0.2643], ["Sc", "1a", 0, 0, 0], ["Rh", "1c", 0.5, 0.5, 0.5], ["Rh", "1d", 0, 0, 0.5], ["Rh", "2g", 0, 0.5, 0.8501], ["As", "1b", 0.5, 0.5, 0], ["As", "2g", 0, 0.5, 0.6309]], "relaxed_in": "r²SCAN", "starting_structure": "a calculated one from the Alexandria database", "slab": {"atoms": 50, "thickness_A": 12.7, "surface_cell": {"a": 5.75, "b": 12.38, "gamma": 90.0}}}, "values": {"surface_energy_J_per_m2": 0.98, "work_function_eV": 3.86, "tensile_surface_stress_averaged_over_directions_N_per_m": 1.6, "outer_atoms_move_out_from_slab_middle_A": {"As": 0.02}}, "ground_state": {"method": "r²SCAN", "program": "dft", "energy_above_hull_meV_per_atom": 39, "magnetic_order": "none"}, "notes_on_the_results": {"notes": ["Relaxed in a learned potential, the crystal itself gains a little by distorting, which may have lowered this surface energy by up to 0.05 J/m²."]}, "run_times": {"this_property": ["The learned potential PET-OMat, first guess at the structure, which DFT may not use (10 atoms): 11 s on 4 vCPUs (AMD EPYC).", "The learned potential PET-OMat, screening and relaxations of candidate slabs, 3 runs (at most 112 atoms): from 30 s (1 face) to 4.4 min (13 faces) on 16 vCPUs (AMD EPYC), summing to 5.5 min.", "r²SCAN relaxation in a fixed cell, 4 runs (cell with vacuum): from 19 s (10 atoms, 81 k-points, 4 steps) to 1.8 min (50 atoms, 21 k-points, 5 steps) on 16 vCPUs, summing to 3.7 min.", "r²SCAN single point, 7 runs: from 16 s (10 atoms, 1,176 k-points) to 2.6 min (20 atoms, 588 k-points) on 16 vCPUs, summing to 8.7 min.", "r²SCAN single point (10 atoms, 196 k-points, cell with vacuum): 80 s on 4 vCPUs (Intel Xeon).", "Together these used 4.9 vCPU-hours.", "These runs were for 4 cuts of its faces together."]}}